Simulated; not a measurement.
{"formula": "BaMg2N2", "space_group": "I4/mmm", "property": "relaxed structure and formation energy", "method": {"name": "r²SCAN", "program": "dft", "known_error": "On compounds other than oxides and halides in our tests, it missed measured formation enthalpies by 0.06 eV per atom and volumes by 1.6% on average. Its competing phases and elements may have used any of our builds. Put on one zero, their energies agreed within 0.13 meV per atom in nine of ten, but about one magnetic run in fifty ended in another state."}, "notes": ["A learned potential took the relaxation's first steps, and DFT finished it. No distortion of lower symmetry was looked for, except any that an order of spins or orbitals brings, so the crystal may be unstable against one.", "The hull is built from a list of measured and predicted phases of these elements, in the same method. Most of those were relaxed by a learned potential and then loosely by DFT, which in a few left the potential's cell as it was.", "The formation energy is relative to bcc Ba, hcp Mg and N₂ molecules.", "The gap in r²SCAN is typically 20 to 30% too narrow, by our tests."], "caution": "Some of these results are doubtful; see the notes after them.", "structure": {"cell": {"a": 3.701, "c": 11.538}, "sites": [["Ba", "2a", 0, 0, 0], ["Mg", "4d", 0, 0.5, 0.25], ["N", "4e", 0, 0, 0.3385]], "relaxed_in": "r²SCAN", "before_relaxation": {"source": "a calculated one from the Alexandria database", "space_group": "C2/m", "cell": {"a": 12.829, "b": 3.73, "c": 4.037, "beta": 107.69}, "sites": [["Ba", "2a", 0, 0, 0], ["Mg", "4i", 0.2696, 0, 0.2695], ["N", "4i", 0.3279, 0, 0.8255]]}}, "values": {"formation_energy_eV_per_atom": -0.765, "energy_above_hull_meV_per_atom": 59, "cohesive_energy_eV_per_atom": 3.77, "band_gap_eV": 1.77, "gap_is_direct": false, "least_direct_gap_eV": 2.1, "density_g_per_cm3": 4.5, "volume_Å3_per_atom": 15.8, "magnetic_order": "none", "dimensions_of_bonding": 3, "is_polar": false, "nearest_neighbours_Å": {"Mg–N": 2.11, "Ba–N": 3.21}, "neighbours": {"Ba": "8 N at 3.21 Å [BaN₈ cube]", "Mg": "4 N at 2.11 Å [MgN₄ tetrahedron, angles 104 to 122°]", "N": "4 Mg at 2.11 Å and 4 Ba at 3.21 Å"}, "shortest_distances_of_other_pairs_Å": {"Mg–Mg": 2.62, "Ba–Mg": 3.43, "Ba–Ba": 3.7}, "lowest_mixture_of_other_formulas": [{"formula": "Mg3N2", "space_group": "Ia-3", "share_of_atoms": 0.667, "formation_energy_eV_per_atom": -0.922, "structure_is_from": "the Materials Project"}, {"formula": "Ba12N7", "space_group": "P2/m", "share_of_atoms": 0.298, "formation_energy_eV_per_atom": -0.624, "structure_is_from": "our own calculations"}, {"formula": "BaN2", "space_group": "C2/c", "share_of_atoms": 0.035, "formation_energy_eV_per_atom": -0.68, "structure_is_from": "the Materials Project"}], "energy_above_that_mixture_meV_per_atom": 59}, "notes_on_the_results": {"notes": ["The crystal's relaxation moved far from the starting structure.", "The crystal's relaxation began in space group C2/m with 5 atoms in the primitive cell, and ended within 0.03 Å of the higher symmetry of space group I4/mmm.", "Through its 8 N, Ba shares faces with 4 Ba, edges with 4 Ba and 8 Mg, and corners with 16 Mg. Through its 4 N, Mg shares edges with 4 Ba and 4 Mg, and corners with 8 Ba and 4 Mg (Mg–N–Mg 122°).", "Another structure of this formula, one from the Materials Project in space group P-3m1, lies 20 meV per atom above the crystal.", "No moments survive from a start with parallel spins.", "The band gap is indirect, from a point near k = (0.27, 0.26, 0) to the zone-boundary point k = (0, 0, 1). The least direct gap lies at Γ. Here k is in the reciprocal axes of the conventional cell."]}, "run_times": {"relaxation_and_ground_state": ["The learned potential PET-MAD, first guess at the structure, which DFT may not use (5 atoms): 18 s on 4 vCPUs (AMD EPYC).", "r²SCAN single point (5 atoms, 96 k-points, spin-polarised): 9 s on 4 vCPUs (AMD EPYC).", "r²SCAN relaxation, 2 runs (5 atoms): 7 s (480 k-points, 3 steps) and 19 s (405 k-points, 16 steps) on 16 vCPUs (AMD EPYC).", "r²SCAN relaxation (5 atoms, 120 k-points, 4 steps): 9 s on 4 vCPUs (AMD EPYC).", "r²SCAN single point with band energies, 3 runs (5 atoms, 120 k-points): from 6 s (bands at 43 k-points) to 14 s (bands at 207 k-points) on 4 vCPUs (AMD EPYC), summing to 27 s.", "Together these used 11 vCPU-minutes."]}}